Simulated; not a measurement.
{"formula": "C13H11BrN2O", "space_group": "P-1", "property": "Bader charges", "method": {"name": "r²SCAN+rVV10, with Bader's analysis of the density", "program": "our DFT code", "known_error": "In our tests on over 100 crystals, our DFT code's and VASP's mean charges of an element differed by 0.01 e in the median, and by about 0.3 e at most, in perchlorates, where our DFT code's match a calculation with all the electrons."}, "notes": ["Sites are numbered by element in the order of the structure's list, and are given only where an element's atoms differ by 0.05 e or more.", "A Bader charge is not an oxidation state: in a salt it's usually smaller, and in an alloy it also counts how the atoms share the space.", "Our own script averages the atoms' charges, and gives any maximum of the density on a bond between two like atoms of a non-metal or metalloid to those atoms.", "The remaining notes are on the crystal's structure and ground state.", "In a crystal of molecules, the gap in r²SCAN+rVV10 was typically 35 to 45% narrower than by G₀W₀ in our tests."], "values": {"mean_charges_e": {"C": 0.2, "H": 0.12, "O": -1.22, "N": -1.29, "Br": -0.08}, "charges_of_unlike_sites_e": {"C1": 0.61, "C2": -0.11, "C3": 0.0, "C4": -0.01, "C5": 0.0, "C6": 0.01, "C7": -0.03, "C8": 0.55, "C9": 0.36, "C10": -0.04, "C11": 0.71, "C12": 0.56, "C13": -0.04, "H1": 0.06, "H2": 0.08, "H3": 0.03, "H4": 0.07, "H5": 0.06, "H6": 0.62, "H7": 0.08, "H8": 0.06, "H9": 0.08, "H10": 0.09, "H11": 0.07}, "mean_basin_volumes_Å3": {"C": 9.9, "H": 6.0, "O": 16.9, "N": 14.7, "Br": 35.2}}, "structure": {"cell": {"a": 4.296, "b": 9.325, "c": 13.948, "alpha": 92.23, "beta": 95.17, "gamma": 95.02}, "sites": [["C", "2i", 0.0567, 0.1989, 0.2718], ["C", "2i", 0.0822, 0.7715, 0.5376], ["C", "2i", 0.1311, 0.3285, 0.428], ["C", "2i", 0.1546, 0.902, 0.6913], ["C", "2i", 0.2055, 0.3148, 0.3325], ["C", "2i", 0.2236, 0.8877, 0.5966], ["C", "2i", 0.2742, 0.8771, 0.0764], ["C", "2i", 0.2812, 0.8342, 0.1707], ["C", "2i", 0.2744, 0.4817, 0.8223], ["C", "2i", 0.4174, 0.7965, 0.0103], ["C", "2i", 0.4355, 0.417, 0.297], ["C", "2i", 0.4366, 0.3561, 0.8619], ["C", "2i", 0.4331, 0.3216, 0.958], ["H", "2i", 0.1045, 0.4405, 0.7621], ["H", "2i", 0.1579, 0.9714, 0.0568], ["H", "2i", 0.1471, 0.5302, 0.8777], ["H", "2i", 0.1696, 0.8945, 0.2242], ["H", "2i", 0.2426, 0.4185, 0.4739], ["H", "2i", 0.2765, 0.2689, 0.1697], ["H", "2i", 0.2671, 0.9909, 0.7379], ["H", "2i", 0.3126, 0.3858, 1.0069], ["H", "2i", 0.3911, 0.966, 0.5695], ["H", "2i", 0.4106, 0.8248, 0.9356], ["H", "2i", 0.4441, 0.4997, 0.6519], ["O", "2i", 0.1175, 0.1842, 0.1797], ["N", "2i", 0.42, 0.7199, 0.2015], ["N", "2i", 0.4981, 0.4095, 0.2087], ["Br", "2i", 0.1977, 0.7474, 0.4099]], "relaxed_in": "r²SCAN+rVV10", "starting_structure": "a measured one from the Crystallography Open Database"}, "ground_state": {"method": "r²SCAN+rVV10", "program": "our DFT code", "energy_above_hull_meV_per_atom": 266, "magnetic_order": "none"}, "notes_on_the_results": {"notes": ["The remaining notes are on the crystal's structure and ground state.", "Its volume ends 8% smaller than in the measured structure from which it began. The calculation leaves out thermal and zero-point expansion."]}, "run_times": {"this_property": ["Our DFT code, r²SCAN+rVV10 single point with Bader charges (56 atoms, 72 k-points): 38 s on 16 vCPUs (Intel Xeon)."]}}